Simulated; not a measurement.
{"formula": "ZrCoSb", "space_group": "F-43m", "property": "the elastic constants, and the bulk, shear and Young's moduli, in a hybrid", "method": {"name": "small strains in a hybrid, starting from the crystal as relaxed in HSEsol", "program": "dft", "run_in": "HSEsol", "as_run": ["The DFT code strained the relaxed crystal in HSEsol. Its stresses are corrected for a coarse k-mesh by runs of r²SCAN."], "in_general": "The crystal is strained slightly along each independent direction, in the hybrid that relaxed it and its own magnetic order. Each cell's atoms are relaxed on a coarse k-mesh, and r²SCAN's change of stress on a fine one corrects for that, except in a magnetic or correlated insulator, or where a strain nearly closes r²SCAN's gap. The moduli are Hill's means at 0 K. The DFT code relaxes the crystal and each strained cell's atoms, and gives the stresses. Our own scripts combine them and fit the constants."}, "notes": ["The DFT code strained the relaxed crystal in HSEsol. Its stresses are corrected for a coarse k-mesh by runs of r²SCAN."], "structure": {"cell": {"a": 5.982}, "sites": [["Zr", "4a", 0, 0, 0], ["Co", "4c", 0.25, 0.25, 0.25], ["Sb", "4b", 0.5, 0.5, 0.5]], "relaxed_in": "HSEsol", "starting_structure": "a calculated one from the Open Quantum Materials Database"}, "values": {"bulk_modulus_in_GPa": 163, "shear_modulus_in_GPa": 95, "Young's_modulus_in_GPa": 239}, "notes_on_the_results": {"notes": ["Elastic constants in GPa (atoms relaxed under strains of about 1%): C₁₁ = 326, C₁₂ = 81.9, C₄₄ = 80.7.", "A polycrystal, by Hill's mean: bulk modulus 163 GPa, shear modulus 95.3 GPa, Young's modulus 239 GPa, Poisson's ratio 0.26.", "Held at the hybrid's lattice and not its own, and with its atoms relaxed, r²SCAN gives a bulk modulus of 175 GPa and a shear modulus of 96.0 GPa."]}, "run_times": {"this_calculation": ["r²SCAN relaxation in a fixed cell for the elastic constants, 3 runs (3 atoms, 7×7×7 k-mesh): from 3 s (1 step) to 13 s (4 steps) on 4 vCPUs, summing to 29 s.", "HSEsol relaxation in a fixed cell for the elastic constants, 2 runs (3 atoms, 5×5×5 k-mesh): 26 s (4 steps) and 47 s (5 steps) on 16 vCPUs (AMD EPYC).", "r²SCAN single point for the elastic constants, 4 runs (3 atoms): from 4 s (5×5×5 k-mesh) to 6 s (7×7×7 k-mesh) on 4 vCPUs (Intel Xeon), summing to 21 s.", "Together these used 23 vCPU-minutes."]}}